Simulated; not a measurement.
{"formula": "PdTiTe4", "space_group": "P2/m", "property": "magnetic moments under pressure", "method": {"name": "r²SCAN+rVV10, from cells of slightly less and more volume with the shape and atoms relaxed, at 0 K", "program": "dft", "known_error": "In our tests of r²SCAN on three strongly magnetic metals, the net moment's fall with pressure was within 12% of the measured one in two of them, but three times too small in YFe₂, and in 29 crystals whose d ln m/d ln V was 1 or more, another meta-GGA found no magnetic order in half, and typically differed by a factor of two in the rest."}, "notes": ["Its molecules, chains or layers are only weakly bound to one another, so the modulus, and any slope per GPa, is rough.", "The values leave out spin–orbit coupling."], "caution": "The crystal's structure or ground state is in some doubt; see the notes after the results.", "values": {"log_moment_slope_with_log_volume": null, "hydrostatic_bulk_modulus_GPa": 33.6}, "structure": {"cell": {"a": 6.061, "b": 3.938, "c": 6.714, "beta": 90.28}, "sites": [["Pd", "1a", 0, 0, 0], ["Ti", "1f", 0, 0.5, 0.5], ["Te", "2m", 0.2675, 0, 0.3357], ["Te", "2n", 0.2465, 0.5, 0.8403]], "relaxed_in": "r²SCAN+rVV10", "starting_structure": "a calculated one from the Alexandria database"}, "ground_state": {"method": "r²SCAN+rVV10", "program": "dft", "energy_above_hull_meV_per_atom": 82, "magnetic_order": "ferromagnetic", "kind_of_order_is_decided_in_this_method": false}, "notes_on_the_results": {"notes": ["With 2% less and more volume (steps of 0.02 in ln V), and the shape and atoms relaxed, in the same magnetic order, the pressure changes by +0.73 and −0.61 GPa, which is a bulk modulus of 33.6 GPa. Each 1% of volume changes a by 0.75%, b by 0.12% and c by 0.13%, and the angles too.", "The moments are too weak for a slope, at 0.049 μB per atom. From the squeezed cell to the stretched one, the integral of the spin density's size is 0.042, 0.049 and 0.053 μB per atom.", "The remaining notes are on the crystal's structure and ground state.", "The magnetic order is undecided, since the lowest states are too close to rank with confidence. DFT often gives a metal weak moments that the real one lacks, so this one's may not be real."]}, "run_times": {"this_property": ["r²SCAN+rVV10 relaxation in a fixed cell, 9 runs (6 atoms, 540 k-points, spin-polarised): from 29 s (2 steps) to 2.1 min (4 steps) on 16 vCPUs (Intel Xeon), summing to 8.1 min."]}}